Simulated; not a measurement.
{"material": "amorphous SiO₂/largely crystalline HfO₂ with an oxide layer of 50% Ca and 50% La", "family": "dipole layers between amorphous silica and largely crystalline hafnia", "design": {"dopant": "Ca", "codopant": "La", "share": 50}, "added_cations_1e14_per_cm2": {"Ca": 3.63, "La": 3.63}, "method": "Learned potentials made this structure. NEP89 quenched the two films, and PET-MAD relaxed them, and then, with every mass set to 25 u, melted the middle of the stack at 5000 K, held it at 3200 K for 4.5 ps, cooled it to 1400 K in 9 ps and then to 100 K, and relaxed it. r²SCAN at 500 eV (PAW, Γ point, dipole correction) then relaxed it for up to 12 steps, towards 0.12 eV/Å. Atoms tagged 0 stayed where the potentials put them, and those tagged 2 moved as one body. The undoped stacks' and crystalline oxides' values were calculated beforehand in the DFT code, with the same PAW files. A threshold shift is the vacuum step of a blank, which is the same stack with a layer of HfO₂, less this stack's.", "check_against_measurements": "This method missed its check: for six elements, differences between mean shifts were 0.32 V off, where 0.25 was allowed and predicting no change gives 0.44. That supports a large change's direction, and not its size. The other quantities are unchecked. No measured shift was compared for Ca.", "limits": "There is no silicon channel, gate metal or fixed charge, and the layer was put at the interface by hand. The potentials have no explicit long-range electrostatics. PET-MAD's energies favour large dipoles more than r²SCAN's do, so it probably exaggerates differences between layers. The slab's free faces can set its gap. The melt's height is fixed by an assumed volume for each oxide, which the added thickness mostly repeats.", "note": "This is one small glass. Its step scatters from glass to glass by 0.6 to 1.2 V, depending on the layer, so only the mean of many is a prediction. A state's shares are as the DFT code divides it among the atoms, and another division would give other shares.", "zero_of_the_shifts": "The blank only adds HfO₂ to HfO₂, which should shift nothing, yet its vacuum step lies 0.26 ± 0.05 V from that of the stack with no layer, for an unknown cause. So the zero of these shifts is unsure by about that much, and those from the blank were mostly more negative than the measured ones.", "threshold_shift_of_all_cells_V": {"mean": -0.722, "standard_error": 0.076, "cells": 127, "mean_from_the_stack_with_no_layer": -0.454}, "r2SCAN": {"vacuum_step_hafnia_less_silica_eV": -1.551, "slab_gap_eV": 3.768, "highest_filled_state_shares": {"O": 0.94, "Si": 0.03, "Hf": 0.02, "Ca": 0.01, "La": 0.01}, "lowest_empty_state_shares": {"O": 0.45, "Si": 0.0, "Hf": 0.52, "Ca": 0.03, "La": 0.0}, "threshold_shift_V": 0.261, "largest_force_left_eV_per_angstrom": 0.884, "dopants": {"Ca": {"effective_coordination_number": 4.61, "oxygen_bond_angstrom": 2.336, "share_of_its_oxygens_on_Si": 0.37, "share_of_its_oxygens_on_Hf": 0.68}, "La": {"effective_coordination_number": 5.88, "oxygen_bond_angstrom": 2.471, "share_of_its_oxygens_on_Si": 0.42, "share_of_its_oxygens_on_Hf": 0.63}}, "Si_O_Si_bridges": 43, "oxygens_on_one_Si": 10, "O_O_bonds": 0}, "structure_from_the_learned_potentials": {"cell_angstrom": [10.5, 10.5, 29.0], "elements": "O Si O Si O O O Si Si Si Si O O O O O O O Si O O O O O O O O Si Si O O O Si Si Si Si O O O O O Si O Si Si O O Si O O O Si Si Si O O Si O O O O O O O O O O Si Si O O Si O O O Hf Hf O O O O Hf Hf O O Hf O O O Hf Hf O Hf O O O O O O Hf Hf Hf O Hf Hf O O O O O O O O O Hf Hf Hf O O O O Hf Hf O O O Hf O O Hf O Hf Hf O Hf O O O O Hf O O O O Ca O Ca O O La O O Ca Ca O La O O O La O La", "tags": "000111001000100001110011001000101100001100001110000111111100111110111110122111221122221221111121112222111211111111122221222222111121212122122222111111111111111111", "positions_angstrom": [[5.39, 8.342, 5.793], [2.246, 3.444, 5.877], [2.34, 6.485, 7.861], [3.569, 8.884, 10.918], [9.182, 5.14, 10.642], [7.903, 7.307, 11.937], [1.194, 2.421, 5.159], [0.856, 8.887, 6.375], [7.932, 4.326, 9.985], [4.861, 2.137, 6.491], [2.404, 6.354, 6.232], [0.125, 1.775, 7.484], [9.501, 9.04, 10.409], [1.341, 10.381, 5.938], [5.27, 7.155, 8.108], [6.27, 3.005, 6.503], [5.158, 4.375, 8.352], [3.455, 3.809, 10.008], [2.057, 1.05, 11.005], [5.854, 6.229, 13.026], [3.773, 2.955, 5.584], [7.704, 4.504, 8.387], [8.995, 9.34, 12.899], [5.474, 3.996, 14.597], [3.962, 6.274, 5.863], [1.108, 8.76, 7.973], [2.531, 8.008, 10.037], [6.443, 4.4, 7.356], [5.823, 9.786, 6.406], [7.312, 9.922, 5.818], [7.444, 0.256, 10.26], [1.628, 7.661, 5.637], [4.782, 5.167, 13.733], [6.978, 1.69, 10.914], [0.986, 2.712, 8.464], [5.941, 8.342, 8.964], [6.418, 5.698, 6.364], [5.719, 9.681, 8.035], [3.249, 10.486, 10.694], [3.542, 8.472, 12.467], [4.353, 1.982, 8.042], [0.433, 1.247, 5.981], [5.031, 0.62, 5.933], [8.786, 10.09, 6.37], [9.361, 8.187, 11.831], [5.104, 8.575, 10.357], [6.25, 2.75, 17.672], [1.553, 7.498, 8.874], [9.752, 8.802, 6.107], [9.444, 0.815, 5.518], [1.853, 4.984, 5.542], [2.814, 3.934, 11.46], [0.223, 5.116, 10.193], [7.24, 5.827, 12.123], [0.988, 0.499, 12.029], [2.641, 2.381, 11.947], [8.713, 9.457, 14.481], [5.606, 2.304, 10.234], [0.121, 3.906, 9.111], [8.699, 10.322, 7.986], [7.511, 8.269, 9.192], [6.714, 5.114, 10.757], [8.003, 4.827, 13.1], [0.428, 6.554, 9.51], [1.574, 1.757, 9.632], [2.088, 3.343, 7.476], [1.376, 4.722, 11.313], [8.349, 9.67, 9.452], [4.655, 3.085, 9.194], [8.093, 2.78, 10.407], [6.785, 1.599, 12.493], [5.295, 6.881, 6.506], [9.29, 8.031, 18.741], [7.634, 0.694, 23.837], [7.306, 9.444, 22.023], [4.343, 5.454, 19.689], [3.703, 10.43, 16.557], [0.516, 5.686, 17.83], [10.075, 0.698, 23.786], [4.778, 9.45, 21.827], [0.877, 7.707, 20.204], [0.293, 4.186, 16.352], [0.944, 4.193, 22.312], [2.383, 4.192, 23.839], [4.824, 7.698, 23.785], [8.78, 5.944, 23.412], [0.517, 9.796, 17.768], [7.634, 4.193, 23.841], [2.057, 2.443, 22.024], [10.182, 2.361, 19.719], [7.371, 7.553, 18.649], [4.745, 1.358, 15.711], [7.354, 4.358, 18.266], [6.004, 0.698, 20.19], [2.384, 0.692, 23.838], [6.661, 9.506, 18.33], [8.302, 0.969, 16.863], [8.65, 4.248, 16.748], [7.306, 2.445, 22.025], [3.529, 5.943, 23.413], [3.53, 9.442, 23.412], [6.194, 4.195, 22.314], [2.083, 7.774, 15.758], [10.309, 6.043, 19.615], [10.455, 9.52, 19.608], [2.056, 9.444, 22.024], [9.045, 0.494, 19.485], [4.026, 0.587, 18.448], [3.666, 4.722, 12.593], [0.389, 2.495, 17.871], [8.337, 5.798, 19.421], [5.987, 4.499, 19.97], [3.968, 6.088, 14.775], [5.88, 7.635, 20.064], [7.289, 1.152, 18.574], [0.943, 0.694, 22.313], [8.78, 2.444, 23.414], [10.075, 4.199, 23.782], [10.029, 2.451, 21.828], [1.036, 0.788, 20.212], [7.635, 7.693, 23.838], [0.944, 7.694, 22.31], [8.779, 9.443, 23.413], [2.384, 7.692, 23.836], [10.028, 9.453, 21.827], [10.028, 5.952, 21.827], [5.009, 9.521, 19.48], [8.296, 2.88, 19.299], [3.313, 3.917, 19.293], [3.816, 7.34, 16.399], [2.056, 5.942, 22.024], [10.307, 0.874, 16.681], [6.194, 7.694, 22.312], [6.866, 6.263, 17.289], [6.193, 0.693, 22.312], [2.093, 3.664, 15.593], [7.307, 5.943, 22.026], [10.075, 7.699, 23.783], [0.502, 4.189, 20.214], [3.529, 2.443, 23.414], [4.779, 2.449, 21.83], [4.824, 4.198, 23.785], [4.825, 0.695, 23.784], [4.778, 5.952, 21.829], [0.122, 7.742, 16.612], [4.629, 8.928, 15.485], [1.837, 6.988, 13.533], [0.107, 7.32, 12.25], [10.026, 10.284, 14.999], [8.146, 5.842, 15.09], [10.442, 5.702, 15.142], [8.702, 8.077, 15.349], [5.599, 8.757, 13.415], [3.369, 1.944, 20.069], [1.964, 0.659, 15.972], [1.338, 1.644, 13.982], [10.176, 2.472, 15.281], [7.225, 10.102, 14.543], [4.257, 5.804, 17.737], [4.019, 3.531, 16.656], [3.889, 8.606, 18.046], [6.941, 1.87, 14.758]]}, "structure_after_r2SCAN": {"cell_angstrom": [10.5, 10.5, 29.0], "elements": "O Si O Si O O O Si Si Si Si O O O O O O O Si O O O O O O O O Si Si O O O Si Si Si Si O O O O O Si O Si Si O O Si O O O Si Si Si O O Si O O O O O O O O O O Si Si O O Si O O O Hf Hf O O O O Hf Hf O O Hf O O O Hf Hf O Hf O O O O O O Hf Hf Hf O Hf Hf O O O O O O O O O Hf Hf Hf O O O O Hf Hf O O O Hf O O Hf O Hf Hf O Hf O O O O Hf O O O O Ca O Ca O O La O O Ca Ca O La O O O La O La", "tags": "000111001000100001110011001000101100001100001110000111111100111110111110122111221122221221111121112222111211111111122221222222111121212122122222111111111111111111", "positions_angstrom": [[5.39, 8.342, 5.793], [2.246, 3.444, 5.877], [2.34, 6.485, 7.861], [3.59, 9.005, 10.838], [9.144, 5.1, 10.674], [7.881, 7.163, 11.946], [1.194, 2.421, 5.159], [0.856, 8.887, 6.375], [7.873, 4.353, 9.993], [4.861, 2.137, 6.491], [2.404, 6.354, 6.232], [0.125, 1.775, 7.484], [9.196, 9.319, 10.693], [1.341, 10.381, 5.938], [5.27, 7.155, 8.108], [6.27, 3.005, 6.503], [5.158, 4.375, 8.352], [3.31, 3.913, 9.869], [2.128, 1.107, 10.982], [5.636, 6.382, 12.92], [3.773, 2.955, 5.584], [7.704, 4.504, 8.387], [8.163, 9.198, 13.256], [5.018, 4.402, 14.674], [3.962, 6.274, 5.863], [1.108, 8.76, 7.973], [2.502, 8.041, 10.075], [6.443, 4.4, 7.356], [5.823, 9.786, 6.406], [7.312, 9.922, 5.818], [7.206, 0.366, 10.142], [1.628, 7.661, 5.637], [4.459, 5.521, 13.658], [6.807, 1.777, 10.871], [0.986, 2.712, 8.464], [5.941, 8.342, 8.964], [6.418, 5.698, 6.364], [5.719, 9.681, 8.035], [3.29, 10.591, 10.491], [3.573, 8.925, 12.439], [4.353, 1.982, 8.042], [0.433, 1.247, 5.981], [5.031, 0.62, 5.933], [8.786, 10.09, 6.37], [8.997, 8.386, 12.045], [5.087, 8.584, 10.316], [5.952, 3.261, 17.289], [1.553, 7.498, 8.874], [9.752, 8.802, 6.107], [9.444, 0.815, 5.518], [1.853, 4.984, 5.542], [2.768, 4.026, 11.365], [0.166, 5.106, 10.181], [6.992, 5.806, 12.145], [1.067, 0.601, 12.039], [2.722, 2.464, 11.861], [8.338, 10.019, 14.735], [5.438, 2.438, 10.286], [0.121, 3.906, 9.111], [8.699, 10.322, 7.986], [7.512, 8.308, 9.2], [6.63, 5.118, 10.725], [7.628, 4.814, 13.246], [0.426, 6.569, 9.563], [1.548, 1.775, 9.633], [2.088, 3.343, 7.476], [1.255, 4.666, 11.332], [8.217, 9.78, 9.468], [4.55, 3.137, 9.157], [7.995, 2.805, 10.421], [6.61, 1.66, 12.44], [5.295, 6.881, 6.506], [9.022, 8.684, 18.598], [7.34, 1.339, 23.544], [7.012, 10.089, 21.731], [3.929, 5.852, 19.395], [3.355, 10.671, 16.259], [0.18, 6.265, 17.598], [9.781, 1.344, 23.493], [4.483, 10.096, 21.534], [0.606, 8.342, 19.927], [-0.098, 4.794, 16.053], [0.65, 4.839, 22.019], [2.089, 4.838, 23.546], [4.53, 8.344, 23.493], [8.486, 6.589, 23.119], [0.306, 10.423, 17.564], [7.34, 4.839, 23.548], [1.763, 3.089, 21.732], [9.86, 3.051, 19.427], [7.134, 8.288, 18.137], [4.397, 1.59, 15.4], [6.903, 5.012, 17.869], [5.641, 1.372, 19.892], [2.09, 1.338, 23.546], [6.412, 10.234, 18.022], [8.198, 1.656, 16.725], [8.173, 4.862, 16.292], [7.012, 3.09, 21.732], [3.234, 6.588, 23.12], [3.235, 10.088, 23.119], [5.9, 4.841, 22.021], [2.212, 8.686, 15.77], [9.925, 6.717, 19.338], [10.159, 10.179, 19.39], [1.762, 10.089, 21.731], [8.745, 1.169, 19.337], [3.622, 0.959, 18.102], [3.577, 4.875, 12.443], [0.121, 3.172, 17.58], [7.992, 6.435, 18.891], [5.664, 5.067, 19.668], [3.578, 6.584, 14.491], [5.85, 8.344, 19.768], [7.038, 1.788, 18.327], [0.649, 1.339, 22.02], [8.486, 3.09, 23.121], [9.781, 4.844, 23.49], [9.735, 3.096, 21.535], [0.748, 1.456, 19.934], [7.341, 8.339, 23.545], [0.65, 8.339, 22.018], [8.485, 10.089, 23.12], [2.09, 8.338, 23.544], [9.734, 10.098, 21.534], [9.733, 6.598, 21.534], [4.817, 10.079, 19.219], [8.004, 3.608, 18.913], [2.955, 4.275, 19.075], [3.91, 7.701, 16.198], [1.762, 6.588, 21.731], [10.161, 1.48, 16.463], [5.899, 8.339, 22.02], [6.36, 6.951, 16.854], [5.899, 1.339, 22.019], [1.674, 4.281, 15.28], [7.012, 6.588, 21.733], [9.781, 8.344, 23.49], [0.159, 4.858, 19.946], [3.235, 3.088, 23.121], [4.485, 3.095, 21.537], [4.53, 4.843, 23.492], [4.531, 1.341, 23.492], [4.483, 6.598, 21.536], [0.07, 8.351, 16.456], [4.734, 9.297, 15.394], [1.855, 7.949, 13.47], [-0.135, 7.881, 12.582], [9.827, 10.708, 14.795], [7.856, 6.696, 14.836], [10.088, 6.478, 15.047], [8.269, 8.845, 15.902], [5.511, 10.111, 13.372], [3.111, 2.311, 19.844], [1.71, 1.342, 15.706], [1.0, 2.219, 13.697], [9.806, 3.023, 14.989], [7.058, 10.976, 14.755], [4.021, 6.021, 17.449], [3.513, 3.579, 16.47], [3.851, 8.873, 17.91], [6.964, 2.802, 14.752]]}, "run_times": ["melt and quench of 2 cells with the learned potential PET-MAD, 64 runs (162 atoms): 2,109 to 5,651 s each on 4 vCPUs (AMD EPYC, Intel Xeon).", "r²SCAN relaxation, 128 runs (162 atoms): 99 to 1,797 s each on 16 vCPUs (AMD EPYC, Intel Xeon).", "HSE06 single point, 4 runs (162 atoms): 420 to 709 s each on 16 vCPUs (AMD EPYC)."]}